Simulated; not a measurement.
{"formula": "Na3Ho2SbSe6", "space_group": "C2/m", "property": "band gap", "method": {"name": "HSE06, without phonons or spin–orbit coupling, but for the values that name the coupling", "program": "our DFT code", "known_error": "In our tests on six semiconductors with 4f electrons in the core, HSE06's gap was narrower than the measured one, mostly an edge of absorption, by 0.35 eV on average and by up to 0.6."}, "notes": ["HSE06's band edges were sought on its k-mesh, at points where the ground state's bands lie at or near their edges, and where its own levels pointed to a narrower gap. So a place that symmetry doesn't fix is usually taken from those bands, and is only rough.", "Real 4f levels can lie within the gap, and absorb light below it.", "Coordinates of k are in the reciprocal axes of the conventional cell.", "The remaining notes are on the crystal's structure and ground state.", "Ho is calculated as trivalent, with its 4f electrons held in the core, so their moment and levels are left out. Its PAW file is pslibrary's, regenerated with an added f projector that was set by agreement with VASP.", "The ground state's values with spin–orbit coupling are our DFT code's without it, plus the changes that VASP finds in r²SCAN, since our DFT code can't add it with our PAW files that hold 4f electrons in the core."], "values": {"band_gap_eV": 2.77, "gap_type": "indirect", "valence_top_at": "near k = (0.24, 0.16, 0.23)", "conduction_bottom_at": "zone-boundary point k = (0, 1, 0)", "least_direct_gap_eV": 3.03, "least_direct_gap_at": "near k = (0.26, 0, 0.31)", "band_gap_with_spin_orbit_eV": 2.75, "least_direct_gap_with_spin_orbit_eV": 2.89}, "structure": {"cell": {"a": 7.106, "b": 12.305, "c": 7.256, "beta": 109.04}, "sites": [["Na", "2a", 0, 0, 0], ["Na", "4g", 0, 0.3368, 0], ["Ho", "4h", 0, 0.167, 0.5], ["Sb", "2d", 0, 0.5, 0.5], ["Se", "4i", 0.2413, 0, 0.7315], ["Se", "8j", 0.2454, 0.3322, 0.7326]], "relaxed_in": "r²SCAN+rVV10", "starting_structure": "a calculated one from the Alexandria database"}, "ground_state": {"method": "r²SCAN+rVV10", "program": "our DFT code", "energy_above_hull_meV_per_atom": 8, "band_gap_eV": 2.4, "band_gap_with_spin_orbit_eV": 2.38, "magnetic_order_without_4f_moments": "none"}, "notes_on_the_results": {"notes": ["The gap with spin–orbit coupling is HSE06's, less the 0.02 eV that the coupling takes from the gap in VASP's r²SCAN on this structure. That is only an estimate. The least direct gap with it is estimated in the same way. The coupling can't be added in our DFT code, since our PAW files with 4f electrons in the core are only scalar-relativistic."]}, "run_times": {"this_property": ["Our DFT code, HSE06 single point with band energies (12 atoms, 36 k-points, bands at 6 k-points): 90 s on 16 vCPUs (AMD EPYC)."]}}